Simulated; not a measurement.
{"formula": "SrFeIrO5", "space_group": "P-1", "property": "effective masses", "method": {"name": "r²SCAN+U without spin–orbit coupling or phonons, as the bare bands' conductivity masses, averaged over each edge's carriers at 300 K", "program": "The DFT code and BoltzTraP2 26.3.1"}, "notes": ["A carrier's mass is the harmonic mean over directions.", "The distance to the next band is the least at one k-point, among the states within 0.1 eV of the edge.", "Spin–orbit coupling on its heavy atoms can change the masses markedly.", "The moments are held in their order, which a real crystal may have lost at 300 K. Another order, even of nearly the same energy, can halve or double a heavy mass.", "Values are capped at 50 mₑ. A heavier mass is only rough, and the interpolation's noise can make it far too light.", "These masses can depend strongly on the U, and with the same U two codes differed by a quarter in one of our tests. Real carriers in such a crystal may hop as small polarons, which are left out.", "The remaining notes are on the crystal's structure and ground state.", "The magnetic orders were compared without spin–orbit coupling, which is strong on Ir, and can change which is lowest.", "r²SCAN+U can choose the wrong magnetic order, or give one to a crystal that really has none."], "caution": "Some of these results are doubtful; see the notes after them.", "structure": {"cell": {"a": 5.641, "b": 5.887, "c": 7.276, "alpha": 106.31, "beta": 100.65, "gamma": 108.7}, "sites": [["Sr", "2i", 0.3462, 0.6794, 0.2176], ["Fe", "2i", 0.3069, 0.6813, 0.7291], ["Ir", "1a", 0, 0, 0], ["Ir", "1b", 0, 0, 0.5], ["O", "2i", 0.0635, 0.9176, 0.2401], ["O", "2i", 0.0806, 0.692, 0.8846], ["O", "2i", 0.2534, 0.3444, 0.579], ["O", "2i", 0.2852, 0.8807, 0.5755], ["O", "2i", 0.3678, 0.2235, 0.0741]], "relaxed_in": "r²SCAN+U (U = 2.5 eV on Fe)", "starting_structure": "a calculated one from the Alexandria database"}, "values": {"electron_mass_mₑ": 2.8, "electron_masses_by_direction_mₑ": {"along b": 0.99, "at 15° from the normal to the bc plane": 22, "at 16° from [10−1]": 44}, "electron_density_of_states_mass_mₑ": 5.0, "effective_density_of_conduction_states_at_300_K_per_cm3": 2.8e+20, "distance_to_the_next_conduction_band_of_its_spin_eV": 0.02, "hole_mass_mₑ": 4.2, "hole_masses_by_direction_mₑ": {"at 3° from c": 1.5, "at 20° from b": 22, "at 6° from the normal to the bc plane": "over 50"}, "hole_density_of_states_mass_mₑ": 11, "effective_density_of_valence_states_at_300_K_per_cm3": 9e+20, "distance_to_the_next_valence_band_of_its_spin_eV": 0.0}, "ground_state": {"method": "r²SCAN+U", "program": "dft", "energy_above_hull_meV_per_atom": 33, "magnetic_order": "antiferromagnetic"}, "notes_on_the_results": {"notes": ["Holes: 1.53 mₑ at 3° from c, 22.2 at 20° from b and 70 at 6° from the normal to the bc plane, with a harmonic mean of 4.21. Their density-of-states mass, with all bands and valleys, is 10.9 mₑ. At the edge's own wavevector, the next band of its spin lies 0.10 eV lower. Among the states within 0.1 eV of the edge, that vertical distance falls to zero.", "The gap of these bands, 0.23 eV, is well under HSE06's, 1.43, but HSE06 can overstate the gaps of such compounds, so either may be the nearer.", "The real crystal may be a metal, without these band edges.", "The magnetic cell is twice as large as the crystal's primitive cell. That folds the bands, so the next band can be the same one, brought from another wavevector.", "A check of the slopes at some points suggests that the interpolation makes the electrons about 10% too heavy.", "The remaining notes are on the crystal's structure and ground state.", "The crystal's relaxation began in space group C2/c with 16 atoms in the primitive cell, and didn't keep that symmetry.", "The ground state's band edges weren't searched for again with spin–orbit coupling, so its gap with that may be too wide.", "The crystal has moments on Ir, which has no U, and in our tests on such compounds so narrow a gap in r²SCAN+U was typically a seventh of HSE06's."], "on_the_method": {"known_error": "We have no test on magnets or on bands as narrow as its holes', whose masses depend strongly on the functional and the U, and whose real carriers often hop as small polarons."}}, "run_times": {"this_property": ["r²SCAN+U single point with band energies, 6 runs (32 atoms, 100 k-points, spin-polarised): from 44 s (bands at 1 k-point) to 2.6 min (bands at 320 k-points) on 16 vCPUs (AMD EPYC), summing to 13 min.", "BoltzTraP2, band interpolation and Boltzmann transport (32 atoms, 16 bands, 616 irreducible k-points): 9 s on 4 vCPUs (Intel Xeon).", "Together these used 3.4 vCPU-hours."]}}